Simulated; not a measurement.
{"formula": "Ba3PtAg", "space_group": "Cmmm", "property": "plasma frequency and Fermi velocity", "method": {"name": "r²SCAN", "program": "The DFT code and BoltzTraP2 26.3.1", "known_error": "In our tests on 28 metals, its plasma frequencies missed the measured ones by 13% in the median and were mostly too high, most of all in the magnets Fe and FeSn, at 1.7 and 2.6 times the measured."}, "notes": ["BoltzTraP2 interpolated the bands from 11445 irreducible k-points. The sums over the Fermi surface are at 300 K, without spin–orbit coupling. The plasma frequency is Drude's, unscreened. All electrons are taken to have one mean free path λ, which isn't calculated. Correlations that make electrons heavier are left out."], "structure": {"cell": {"a": 11.291, "b": 15.827, "c": 4.557}, "sites": [["Ba", "4i", 0, 0.3412, 0], ["Ba", "8q", 0.1855, 0.1257, 0.5], ["Pt", "4e", 0.25, 0.25, 0], ["Ag", "2a", 0, 0, 0], ["Ag", "2c", 0.5, 0, 0.5]], "relaxed_in": "r²SCAN", "starting_structure": "a calculated one from the Alexandria database"}, "values": {"plasma_frequency_eV": 1.58, "rms_fermi_velocity_1e5_m_per_s": 2.85, "resistivity_times_mean_free_path_1e-16_ohm_m2": 61.5, "lowest_plasma_frequency_eV": 1.52, "highest_plasma_frequency_eV": 1.62, "resistivity_times_mean_free_path_along_best_axis_1e-16_ohm_m2": 58.6, "resistivity_times_mean_free_path_along_worst_axis_1e-16_ohm_m2": 66.0}, "ground_state": {"method": "r²SCAN", "program": "dft", "energy_above_hull_meV_per_atom": 66, "magnetic_order": "none"}, "notes_on_the_results": {"notes": ["The plasma frequency is 1.62 eV along a, 1.61 along c and 1.52 along b, with a root mean square of 1.58. On their own k-mesh, these sums have 0.48 states per eV and atom at the Fermi level.", "The resistivity times λ is 58.6 × 10⁻¹⁶ Ω m² along a, 60.2 along c and 66.0 along b, with a harmonic mean of 61.5."]}, "run_times": {"this_property": ["r²SCAN single point with band energies, 25 runs (10 atoms, 120 k-points): from 10 s (bands at 39 k-points) to 77 s (bands at 1,271 k-points) on 16 vCPUs (AMD EPYC), summing to 18 min.", "BoltzTraP2, band interpolation and Boltzmann transport, 5 runs (10 atoms, 7 bands): from 2 s (39 irreducible k-points) to 12 s (1,523 irreducible k-points) on 4 vCPUs (AMD EPYC), summing to 21 s.", "BoltzTraP2, band interpolation and Boltzmann transport, 2 runs (10 atoms, 7 bands): 73 s (4,176 irreducible k-points) and 9.8 min (11,445 irreducible k-points) on 32 vCPUs (AMD EPYC).", "Together these used 11 vCPU-hours."]}}